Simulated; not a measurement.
{"formula": "ScMgNiRh", "space_group": "F-43m", "property": "orbital make-up of the electronic states", "method": {"name": "r²SCAN, with Löwdin's projections of the states", "program": "our DFT code", "known_error": "In our tests on 61 crystals, our DFT code and VASP agreed within 0.05 eV on a centre and 1 point on a share nine times in ten, but another choice of orbitals often changes a share by 10 to 60% of itself, and typically moves a centre by 0.1 eV, or by 0.3 for an early metal's d and 0.7 for a metal's p."}, "notes": ["Our DFT code projects the states on free atoms' orbitals, made orthogonal by Löwdin's method, and our own script averages over energy, so counts and shares are approximate.", "A shell's centre is the mean energy of the middle 80% of its filled states, over all its element's atoms, and its marks are the means around their 10% and 90% points. Its count includes its share of the bonds, so a formally empty shell has one too.", "Energies are from the Fermi level, and states are counted down to −12 eV, or −17 for Sc 3d. A shell may have gaps between its marks, so its centre is a mean and needn't be a level. Weight in a distant band can pull a mark far out, and the centre too.", "Densities of states are of both spins, and are converged to about 5%, except beside narrow peaks and in dips. Those at the Fermi level are averaged over about 0.1 eV, so beside a steep edge they take in its tail.", "The rest of the states lies in shells that aren't named, such as most elements' outer s, or in no orbital, as between the atoms. Most metals' empty p shells aren't projected on, so their neighbours' counts and shares take in part of that weight.", "The d shell of Sc is wide enough to take in part of the neighbours' states, so its weight in the filled states and at the Fermi level can be too high."], "caution": "The crystal's structure or ground state is in some doubt; see the notes after the results.", "values": {"filled_shells": {"Sc 3d": {"electrons_per_atom": 1.9, "centre_eV": -2.5, "lower_mark_eV": -4.3, "upper_mark_eV": -0.6}, "Ni 3d": {"electrons_per_atom": 9.0, "centre_eV": -1.97, "lower_mark_eV": -3.1, "upper_mark_eV": -1.3}, "Rh 4d": {"electrons_per_atom": 8.6, "centre_eV": -2.7, "lower_mark_eV": -3.9, "upper_mark_eV": -1.5}}, "states_at_the_fermi_level_per_eV_per_atom": 0.37, "mean_states_per_eV_per_atom_in_ranges_from_the_fermi_level": {"−1.5 to 0 eV": 0.56, "−0.3 to 0 eV": 0.27, "0 to 0.3 eV": 0.57, "0 to 1.5 eV": 0.59}, "shares_at_the_fermi_level_percent": {"Sc 3d": 26, "Ni 3d": 21, "Rh 4d": 14, "the rest": 39}, "states_at_the_fermi_level_per_eV_per_atom_of_its_element": {"Sc 3d": 0.39, "Ni 3d": 0.31, "Rh 4d": 0.2}}, "structure": {"cell": {"a": 6.237}, "sites": [["Sc", "4a", 0, 0, 0], ["Mg", "4b", 0.5, 0.5, 0.5], ["Ni", "4c", 0.25, 0.25, 0.25], ["Rh", "4d", 0.75, 0.75, 0.75]], "relaxed_in": "r²SCAN", "starting_structure": "a calculated one from the Alexandria database"}, "ground_state": {"method": "r²SCAN", "program": "our DFT code", "energy_above_hull_meV_per_atom": 62, "magnetic_order": "antiferromagnetic", "kind_of_order_is_decided_in_this_method": false}, "notes_on_the_results": {"notes": ["Within 1.5 eV of the Fermi level the density of states, per eV and atom and averaged over about 0.1 eV, is highest (2.00) at the lower end of that range. Within 1.5 eV of the Fermi level it is lowest (0.25) at −0.20 eV.", "The remaining notes are on the crystal's structure and ground state.", "The magnetic order is undecided, since the lowest states are too close to rank with confidence. DFT often gives a metal weak moments that the real one lacks, so this one's may not be real."]}, "run_times": {"this_property": ["Our DFT code, r²SCAN single point with density of states, 2 runs (8 atoms, 2,475-point k-mesh for the density of states, spin-polarised): 22 s (384 k-points) and 55 s (1,296 k-points) on 16 vCPUs (AMD EPYC)."]}}